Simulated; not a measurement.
{"formula": "YAgTeS", "space_group": "R-3m", "property": "lattice thermal conductivity", "of": {"temperature_K": 300}, "method": {"name": "the phonons' Boltzmann equation with three-phonon, four-phonon and isotope scattering, and wave-like tunnelling between branches, on forces from r²SCAN+rVV10", "program": "The DFT code, phono3py 4.13 and FourPhonon 1.3, with our own scripts for the force constants", "known_error": "In our tests near 300 K, some in PBEsol, crystals that were too anharmonic for this method or had imaginary modes came out at 0.3 to 4 times the measured value."}, "notes": ["Te and S are ordered here on sites with like surroundings, over which a real sample may mix them at random. The conductivity is the ordered model's. Scattering by disorder is left out, so the disordered alloy's may be several times lower, above all where it mixes unlike masses.", "Wavevectors q are in the reciprocal axes of the conventional cell.", "The values leave out spin–orbit coupling.", "The remaining notes are on the crystal's structure and ground state.", "r²SCAN+rVV10 puts Cu's and Ag's filled d levels too high, so such a compound's gap is typically 0.6 to 1.1 eV too narrow, and can close.", "With spin–orbit coupling a gap in r²SCAN+rVV10 is usually too narrow, so it needn't be nearer the real one than the gap without."], "caution": "Some of these results are doubtful; see the notes after them.", "structure": {"cell": {"a": 4.49, "c": 34.896}, "sites": [["Ag", "6c", 0, 0, 0.1886], ["Y", "6c", 0, 0, 0.3836], ["Te", "6c", 0, 0, 0.1076], ["S", "6c", 0, 0, 0.3039]], "relaxed_in": "r²SCAN+rVV10", "starting_structure": "a calculated one from the Alexandria database"}, "values": {"conductivity_W_per_m_K": null}, "ground_state": {"method": "r²SCAN+rVV10", "program": "dft", "energy_above_hull_meV_per_atom": 28, "magnetic_order": "none"}, "notes_on_the_results": {"notes": ["The conductivity isn't settled, since at 300 K the calculated widths of its phonons are on average 8.6% of their frequencies, and we trust this perturbation theory only up to 8%. The fitted force constants give no imaginary phonon.", "The solution itself came to 0.66 W/(m K), as a mean over directions. That and the figures below may be far off, and count as no values. In our tests, crystals that were too anharmonic mostly came out at 0.4 to 0.9 times their measured conductivities, but CuI at 4 times. The force constants were fitted to the forces in 108 randomly displaced supercells, with Born charges found by perturbation theory with r²SCAN.", "By direction, the solution came to 0.68 W/(m K) in the plane of a and b, and 0.64 along c.", "The heat capacity is 1.56 MJ/(m³ K). In displacements as large as classical thermal motion's, the cubic forces are 23% of the harmonic ones. The strongest bonds set that figure, which says little of a loosely held atom. Over all the modes, most of which carry little heat, the phonons' widths are on average 8.6% of their frequencies. Four-phonon collisions make 19% of the scattering of those that carry the heat.", "Half of the heat is carried by phonons below 39 cm⁻¹, and nine tenths below 233, in a spectrum that reaches 310 and whose widest gap runs from 184 to 214. Half is carried by free paths of over 3.4 nm, in modes that hold 1.9% of the heat capacity. Half is carried by phonons that are faster than 1.6 km/s, and half by those that live longer than 2.2 ps. These medians follow whichever modes still carry the heat, so more scattering can raise them.", "By frequency, in steps of 50 cm⁻¹ from zero, the shares of the heat are 57, 14, 9, 7, 8 and 4%, with 1% above 300. By branch, counted from the lowest at each wavevector, the first 6 carry 16, 17, 20, 3, 3 and 1%, and the other 18 together 40%.", "These are the 8 modes with the largest shares of the heat on this mesh of 1,521 wavevectors, each with its number of equivalent wavevectors, its frequency, speed and lifetime, and their joint share: branch 3 at q = (0, 0, 1/3), ×2, 13 cm⁻¹, 4.2 km/s, 62 ps, 4.9%; branch 3 at q = (1/13, 0, 0), ×6, 25 cm⁻¹, 3.5 km/s, 9.2 ps, 3.8%; branch 1 at q = (1/13, 0, 0), ×6, 10 cm⁻¹, 1.5 km/s, 44 ps, 3.2%; branch 1 at q = (1/13, 0, 1/3), ×6, 13 cm⁻¹, 1.7 km/s, 28 ps, 2.4%; branch 3 at q = (1/13, 0, 1/3), ×6, 28 cm⁻¹, 3.6 km/s, 6.3 ps, 2.3%; branch 3 at q = (0, 0, 2/3), ×2, 26 cm⁻¹, 4.0 km/s, 26 ps, 2.2%; branch 3 at q = (0, 1/13, 1/3), ×6, 29 cm⁻¹, 3.6 km/s, 5.1 ps, 1.9%; branch 2 at q = (1/13, 0, 1/3), ×6, 15 cm⁻¹, 2.0 km/s, 15 ps, 1.8%. The modes nearest Γ also stand for the longer waves that the mesh misses, so their shares, and those of the lowest frequencies, depend on the mesh. The four-phonon rates are sampled at random, so the lifetime and share of a mode that is scattered mostly that way can be far off.", "It would be 21% higher without four-phonon scattering, 1% higher with one isotope of each element, and 1% lower by relaxation times, which treat every collision as resisting the flow. Tunnelling between modes gives 22% of it, or 0.15 W/(m K), which is left out of the shares of the heat above. Our own correction for the longest sound waves, which phono3py's mesh samples poorly, gives 6% of the conductivity. In grains of 100 nm, whose walls scatter every phonon, it is 0.60 W/(m K), or 91% as much. That includes 0.15 W/(m K) of tunnelling, which was calculated again with the walls' scattering added to the modes' widths. Of the heat in those grains, tunnelling aside, half is carried below 48 cm⁻¹ and nine tenths below 235, and the lowest three branches carry 47%. With tunnelling, the conductivity within such a grain is 0.62 W/(m K) along a, 0.62 along b and 0.54 along c. Tunnelling isn't calculated again for the mean values without four-phonon scattering and with one isotope of each element, but is held at 0.15 W/(m K).", "By the fitted force constants, the lowest optical mode at Γ is 47 cm⁻¹, moving the atoms mostly perpendicular to c, with 48% of its kinetic energy on Te and 43% on Ag; and the lowest mode of the waves that double the cell, at q = (0, 0, 3/2), is 26 cm⁻¹, moving the atoms mostly perpendicular to c, with 36% of its kinetic energy on Y, 34% on Te, 17% on Ag and 12% on S. Under 40 cm⁻¹ the fit can be off by tens of cm⁻¹, and can hide a weak instability. A mode can be low because its atoms are heavy, so these shares needn't show which atom is held most loosely.", "At 300 K its phonons are strongly damped. Heat then also shifts their frequencies, which is left out, and can change the value by a third or more.", "A separate calculation of its harmonic spectrum, by frozen waves, found no imaginary mode at its own wavevectors."]}, "run_times": {"this_property": ["Drawing of randomly displaced supercells: 1 s on 4 vCPUs (AMD EPYC).", "r²SCAN+rVV10 single point, 112 runs: from 8 s (32 atoms, 8 k-points) to 28 s (40 atoms, 20 k-points) on 16 vCPUs (AMD EPYC), summing to 23 min.", "r²SCAN DFPT permittivity and Born charges with their ground state (8 atoms, 100 k-points, further k-points of its own for the field's response): 24 s on 16 vCPUs (AMD EPYC).", "phono3py and FourPhonon, phonon Boltzmann transport with three-phonon scattering and randomly sampled four-phonon processes, after a fit of force constants to given forces (8 atoms, 1,521 three-phonon q-points): 4.7 min on 16 vCPUs (AMD EPYC).", "Together these used 7.5 vCPU-hours."]}}